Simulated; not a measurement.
{"formula": "Rb8Br3Cl4", "space_group": "C2/m", "property": "electric field gradients and quadrupole couplings", "method": {"name": "r²SCAN+rVV10", "program": "dft", "known_error": "In our tests on 74 crystals, none a known magnet or with a U, 83 quadrupole couplings lay typically 10% from the measured ones, but small ones can be far off, and in four salts with nearly degenerate d orbitals Fe's Mössbauer splittings were mostly 1.6 to 3 times too large."}, "notes": ["The gradients are for atoms at rest. Vzz is the tensor's principal value of largest size. A coupling is the size of eQVzz/h, for the isotope's tabulated quadrupole moment Q (Stone, IAEA, INDC(NDS)-0833, 2021). A site's number counts its element's sites in the structure's order.", "The gradients are those of the magnetic state, whose order, uneven filling of the orbitals or slight distortion can give a site a gradient or an asymmetry that the structure's symmetry forbids. Where it makes a site's atoms differ, the largest is given. An NQR line leaves out the hyperfine field of that order, which would split it.", "The remaining notes are on the crystal's structure and ground state.", "r²SCAN+rVV10 can choose the wrong magnetic order, or give one to a crystal that really has none."], "caution": "Some of these results are doubtful; see the notes after them.", "values": {"sites": {"Rb1": {"Vzz_1e21_V_per_m2": -0.54, "asymmetry": 1.0, "isotope": "87Rb", "quadrupole_coupling_size_MHz": 1.73, "highest_NQR_line_MHz": 1.0}, "Rb2": {"Vzz_1e21_V_per_m2": 1.77, "asymmetry": 0.57, "isotope": "87Rb", "quadrupole_coupling_size_MHz": 5.7, "highest_NQR_line_MHz": 3.0}, "Rb3": {"Vzz_1e21_V_per_m2": 1.61, "asymmetry": 0.31, "isotope": "87Rb", "quadrupole_coupling_size_MHz": 5.19, "highest_NQR_line_MHz": 2.63}, "Rb4": {"Vzz_1e21_V_per_m2": 1.92, "asymmetry": 0.26, "isotope": "87Rb", "quadrupole_coupling_size_MHz": 6.2, "highest_NQR_line_MHz": 3.13}, "Br1": {"Vzz_1e21_V_per_m2": 0.42, "asymmetry": 0.14, "isotope": "79Br", "quadrupole_coupling_size_MHz": 3.16, "highest_NQR_line_MHz": 1.58}, "Br2": {"Vzz_1e21_V_per_m2": 0.58, "asymmetry": 0.9, "isotope": "79Br", "quadrupole_coupling_size_MHz": 4.36, "highest_NQR_line_MHz": 2.46}, "Cl1": {"Vzz_1e21_V_per_m2": 0.22, "asymmetry": 0.61, "Vzz_axis": "along c", "isotope": "35Cl", "quadrupole_coupling_size_MHz": 0.434, "highest_NQR_line_MHz": 0.23}, "Cl2": {"Vzz_1e21_V_per_m2": -0.2, "asymmetry": 0.99, "isotope": "35Cl", "quadrupole_coupling_size_MHz": 0.394, "highest_NQR_line_MHz": 0.227}, "Cl3": {"Vzz_1e21_V_per_m2": 0.29, "asymmetry": 0.86, "Vzz_axis": "at 43° to its shortest bond (to Rb)", "isotope": "35Cl", "quadrupole_coupling_size_MHz": 0.569, "highest_NQR_line_MHz": 0.317}}}, "structure": {"cell": {"a": 13.415, "b": 13.419, "c": 9.487, "beta": 134.97}, "sites": [["Rb", "4g", 0, 0.2541, 0], ["Rb", "4h", 0, 0.2531, 0.5], ["Rb", "4i", 0.2567, 0, 0.5079], ["Rb", "4i", 0.2578, 0, 0.0072], ["Br", "2a", 0, 0, 0], ["Br", "4e", 0.25, 0.25, 0], ["Cl", "2b", 0, 0.5, 0], ["Cl", "2d", 0, 0.5, 0.5], ["Cl", "4f", 0.25, 0.25, 0.5]], "relaxed_in": "r²SCAN+rVV10", "starting_structure": "a calculated one from the Alexandria database"}, "ground_state": {"method": "r²SCAN+rVV10", "program": "dft", "energy_above_hull_meV_per_atom": 32, "magnetic_order": "ferromagnetic", "kind_of_order_is_decided_in_this_method": false}, "notes_on_the_results": {"notes": ["By Löwdin's projections, Cl1's p orbital along the axis of Vzz holds 1.94 electrons, and the two across it 1.94 each on average; Cl2's p orbital along the axis of Vzz holds 1.94 electrons, and the two across it 1.94 each on average; Cl3's p orbital along the axis of Vzz holds 1.94 electrons, and the two across it 1.94 each on average. These counts move charge from anions to cations, so they compare only between sites with like neighbours, and to about 0.03 electron. In our tests an imbalance of under 0.2 electron followed the gradient poorly.", "Where the asymmetry is near 1, Vzz's sign and axis say little.", "The remaining notes are on the crystal's structure and ground state.", "The magnetic order is undecided, since a rougher run with opposed spins, which are slight within the atomic spheres, ended near or below parallel spins and wasn't followed up.", "In r²SCAN+rVV10, a gap as narrow as this crystal's is often half the real one, or less."]}, "run_times": {"this_property": ["r²SCAN+rVV10 single point with electric field gradients (15 atoms, 4×4×4 k-mesh, spin-polarised): 51 s on 16 vCPUs (Intel Xeon).", "r²SCAN+rVV10 single point (15 atoms, 4×4×4 k-mesh, spin-polarised): 84 s on 16 vCPUs (Intel Xeon).", "Together these used 36 vCPU-minutes."]}}